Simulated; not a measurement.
{"formula": "LiMgWF6", "space_group": "P-31c", "property": "refractive index and optical absorption", "method": {"name": "r²SCAN+U by independent particles, moved to HSE06's gap, without excitons, local fields, phonons or spin–orbit coupling", "program": "dft", "known_error": "We have no test on magnets, and in our tests on 54 other crystals with direct gaps over 1.2 eV, it missed the refractive index measured below the gap by 3% on average."}, "notes": ["In a magnet one shift for all transitions is crude, and those within an ion's own shell, which colour many such crystals, are missing. If p, d or f levels of W form a band edge, spin–orbit coupling mixes them, which can brighten a weak or forbidden transition, though not one that parity forbids, and can shrink the spread between polarisations.", "Spin–orbit coupling, which is left out, may change the gap and this spectrum.", "The onsets share the error of HSE06's gap. In our one test on a magnet of a 4d or 5d metal HSE06's gap was about 2 eV wider than the measured one, and in 44 magnetic insulators of 3d metals it missed by 0.7 eV on average.", "The remaining notes are on the crystal's structure and ground state.", "The gap in r²SCAN+U may be too narrow, but a U on Mo or W can also open a gap in a crystal that is really a metal.", "The magnetic orders were compared without spin–orbit coupling, which is strong on W, and can change which is lowest.", "r²SCAN+U can choose the wrong magnetic order, or give one to a crystal that really has none."], "caution": "The crystal's structure or ground state is in some doubt; see the notes after the results.", "structure": {"cell": {"a": 5.325, "c": 8.556}, "sites": [["Li", "2b", 0, 0, 0], ["Mg", "2c", "1/3", "2/3", 0.25], ["W", "2d", "2/3", "1/3", 0.25], ["F", "12i", -0.0133, 0.3317, 0.631]], "relaxed_in": "r²SCAN+U (U = 3 eV on W)", "starting_structure": "a guess, made by putting other elements into a known structure and scaling its cell"}, "values": {"refractive_index_at_long_wavelengths": 1.54, "electronic_permittivity": 2.38, "refractive_index_at_589_nm": 1.56, "refractive_index_at_589_nm_by_polarisation": {"across c": 1.56, "along c": 1.54}, "birefringence_at_long_wavelengths": 0.02, "birefringence_at_589_nm": 0.02, "abbe_number": 66, "onset_of_direct_absorption_at_1_per_μm_eV": 4.92, "onset_above_band_gap_eV": 1.03, "onset_of_direct_absorption_at_10_per_μm_eV": 8.11, "direct_absorption_at_589_nm_per_μm": 0, "efficiency_of_an_ideal_solar_cell_0.5_μm_thick_by_direct_absorption_percent": 0.0}, "ground_state": {"method": "r²SCAN+U", "program": "dft", "energy_above_hull_meV_per_atom": 85, "magnetic_order": "antiferromagnetic"}, "notes_on_the_results": {"notes": ["Every transition is moved down by 0.36 eV, which makes the least direct gap 3.89 eV, as in HSE06. That is also its band gap.", "The transition across r²SCAN+U's least direct gap, at Γ, is forbidden or nearly so: its Kane energy 2|p|²/m is under 0.01 eV. No transition at that point up to 3.0 eV higher has a mean Kane energy of 1 eV.", "Direct absorption that is under 1 per μm, but can still matter in a thick piece, begins at the least direct gap of 3.89 eV.", "Some polarisation reaches 1 per μm at 4.90 eV, and each has done so by 5.57 eV. But they don't all reach it at once until 7.53 eV. By axis, it is first reached at 5.57 eV across c and 4.90 eV along c.", "Up to 11 eV, the mean ε₂, smoothed by 0.1 eV, has a peak of 3.1 at 10.3 eV.", "The remaining notes are on the crystal's structure and ground state.", "The crystal's relaxation moved far from the starting structure.", "The lowest calculated mixture of competing phases rests on the fitted energy of W, with which that metal's compounds are usually off by 0.1 eV for each of its atoms, and seldom by over 0.3. Alloys and other metal-rich compounds of W are left out in r²SCAN+U, and one of them might lower the mixture."]}, "run_times": {"this_property": ["HSE06 single point, 2 runs (18 atoms, 24 k-points, spin-polarised): 17 to 23 s each on 16 vCPUs (Intel Xeon).", "PBEsol+U single point (18 atoms, 18 k-points, spin-polarised): 12 s on 4 vCPUs (Intel Xeon).", "r²SCAN+U single point with independent-particle optics (18 atoms, 245 k-points, 128 bands, k·p interpolation between the k-points, spin-polarised): 97 s on 16 vCPUs (Intel Xeon).", "r²SCAN+U single point with independent-particle optics (18 atoms, 245 k-points, 1 k-point for the optics, 40 empty bands, spin-polarised): 35 s on 16 vCPUs (Intel Xeon).", "Together these used 47 vCPU-minutes."]}}